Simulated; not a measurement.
{"formula": "Sc6CuSe2", "space_group": "P-62m", "property": "Bader charges", "method": {"name": "r²SCAN, with Bader's analysis of the density", "program": "our DFT code", "known_error": "In our tests on over 100 crystals, our DFT code's and VASP's mean charges of an element differed by 0.01 e in the median, and by about 0.3 e at most, in perchlorates, where our DFT code's match a calculation with all the electrons."}, "notes": ["Sites are numbered by element in the order of the structure's list, and are given only where an element's atoms differ by 0.05 e or more.", "A Bader charge is not an oxidation state: in a salt it's usually smaller, and in an alloy it also counts how the atoms share the space.", "Our own script averages the atoms' charges, and gives any maximum of the density on a bond between two like atoms of a non-metal or metalloid to those atoms.", "Electrons between the atoms, as in an electride, count as an atom's unless the density has a maximum there."], "caution": "The crystal's structure or ground state is in some doubt; see the notes after the results.", "structure": {"cell": {"a": 7.483, "c": 3.686}, "sites": [["Sc", "3f", 0.4006, 0, 0], ["Sc", "3g", 0.7472, 0, 0.5], ["Cu", "1a", 0, 0, 0], ["Se", "2d", "1/3", "2/3", 0.5]], "relaxed_in": "r²SCAN", "starting_structure": "a calculated one from the Open Quantum Materials Database"}, "values": {"mean_charges_e": {"Sc": 1.09, "Cu": -2.95, "Se": -1.8}, "charges_of_unlike_sites_e": {"Sc1": 1.02, "Sc2": 1.16}, "mean_basin_volumes_Å3": {"Sc": 14.8, "Cu": 31.3, "Se": 29.4}}, "ground_state": {"method": "r²SCAN", "program": "our DFT code", "energy_above_hull_meV_per_atom": 82, "magnetic_order": "ferromagnetic", "kind_of_order_is_decided_in_this_method": false}, "notes_on_the_results": {"notes": ["The remaining notes are on the crystal's structure and ground state.", "The magnetic order is undecided, since the lowest states are too close to rank with confidence. DFT often gives a metal weak moments that the real one lacks, so this one's may not be real."]}, "run_times": {"this_property": ["Our DFT code, r²SCAN single point with Bader charges (9 atoms, 686 k-points, spin-polarised): 3.1 min on 4 vCPUs (AMD EPYC)."]}}